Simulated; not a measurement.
{"formula": "SrNbGe3", "space_group": "P6_3/mmc", "property": "plasma frequency and Fermi velocity", "method": {"name": "r²SCAN", "program": "The DFT code and BoltzTraP2 26.3.1", "known_error": "In our tests on 28 metals, its plasma frequencies missed the measured ones by 13% in the median and were mostly too high, most of all in the magnets Fe and FeSn, at 1.7 and 2.6 times the measured."}, "notes": ["BoltzTraP2 interpolated the bands from 576 irreducible k-points. The sums over the Fermi surface are at 300 K, without spin–orbit coupling. The plasma frequency is Drude's, unscreened. All electrons are taken to have one mean free path λ, which isn't calculated. Correlations that make electrons heavier are left out."], "values": {"plasma_frequency_eV": 3.08, "rms_fermi_velocity_1e5_m_per_s": 5.41, "resistivity_times_mean_free_path_1e-16_ohm_m2": 29.4, "lowest_plasma_frequency_eV": 2.76, "highest_plasma_frequency_eV": 3.23, "resistivity_times_mean_free_path_along_best_axis_1e-16_ohm_m2": 27.7, "resistivity_times_mean_free_path_along_worst_axis_1e-16_ohm_m2": 33.6}, "structure": {"cell": {"a": 6.391, "c": 6.003}, "sites": [["Sr", "2c", "1/3", "2/3", 0.25], ["Nb", "2a", 0, 0, 0], ["Ge", "6h", 0.8005, 0.601, 0.25]], "relaxed_in": "r²SCAN", "starting_structure": "a calculated one from the Alexandria database"}, "ground_state": {"method": "r²SCAN", "program": "dft", "energy_above_hull_meV_per_atom": 43, "magnetic_order": "none"}, "notes_on_the_results": {"notes": ["The plasma frequency is 3.23 eV in the ab plane and 2.76 along c, with a root mean square of 3.08. On their own k-mesh, these sums have 0.26 states per eV and atom at the Fermi level.", "The resistivity times λ is 27.7 × 10⁻¹⁶ Ω m² in the ab plane and 33.6 along c, with a harmonic mean of 29.4."]}, "run_times": {"this_property": ["r²SCAN single point with band energies (10 atoms, 252 k-points, bands at 50 k-points): 19 s on 4 vCPUs (AMD EPYC).", "r²SCAN single point with band energies, 6 runs (10 atoms, 252 k-points): from 10 s (bands at 96 k-points) to 19 s (bands at 320 k-points) on 16 vCPUs (AMD EPYC), summing to 87 s.", "BoltzTraP2, band interpolation and Boltzmann transport, 4 runs (10 atoms, 4 bands): from 7 s (96 irreducible k-points) to 9 s (576 irreducible k-points) on 4 vCPUs (Intel Xeon), summing to 31 s.", "Together these used 27 vCPU-minutes."]}}